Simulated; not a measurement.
{"material": "amorphous Ge₃₇Si₃₁Te₃₂", "family": "selector and phase-change alloys", "design": {"base": "Si", "second": "Ge", "second_percent": 37, "third": "Te", "third_percent": 32, "fourth": null, "fourth_percent": 0}, "nominal_atomic_percent": {"Ge": 37.0, "Si": 31.0, "Te": 32.0}, "method": "One cell of this glass, which learned potentials quenched from the melt and DFT then relaxed. One cell's values scatter about the glass's. The melts were cooled under a load, which was chosen to bring six trial glasses near their measured densities. So fast a quench leaves more disorder than a real glass has, and the composition may really crystallise or unmix. VASP then calculated the cells in r²SCAN+rVV10 at one k-point, without spin. A cell counts as relaxed if no force is over 0.15 eV/Å. A learned potential proposes how the ions follow a strain or a field, and directions in which it slides are pinned. That can leave one cell's modulus a fifth too high. The moduli are Voigt's averages, an upper bound. Neighbours are counted within 0.4 Å of the sum of their covalent radii but not across four-membered rings, and their means are over the atoms. The mean bond length averages each kind of bond's median. The formation energy is from the elements' crystals and molecules, whose runs had their own cutoff and k-meshes, with no correction. The electrons' responses are plain r²SCAN's. The spectrum is of independent electrons on a finer mesh, with the empty bands raised by HSE06's shift. Tauc's line is fitted where α is 100,000 to 400,000 per cm. The index is at 1550 nm, from that spectrum alone. The index leaves out the defects' absorption, below the Tauc gap or under 0.25 eV in r²SCAN. A nearly gapless cell's index can be a fifth from the others'.", "check_against_measurements": {"summary": "Against measurements on chalcogenide films and glasses, this method's mean error, and its root-mean-square error in a change, were: density 3% low and 4% (32 cases, and 1 with no value); Young's modulus 14% low and 20% (32 cases); index 7% high and 11% (18 cases); dielectric constant κ 4% high and 24% (8 cases, and 2 with no value); Tauc gap 22% low and 29% (27 cases). Over amorphous materials of all sorts, they were 1% high and 2% for 50 bond lengths, and 1% high and 13% for 53 coordination numbers. Between like materials the Tauc gap did no better than predicting no change. There were too few cases to judge dielectric constant κ. No formation energy or thermal conductivity was compared.", "properties": {"density": {"bar": "met", "least_change_taken_as_resolved": "10%"}, "Young's modulus": {"bar": "missed, with an error in a change of 20%, against a bar of 13% and 44% for predicting no change", "least_change_taken_as_resolved": "22%"}, "refractive index": {"bar": "missed, with an error in a change of 11%, against a bar of 3.5% and 22% for predicting no change", "least_change_taken_as_resolved": "13%"}, "mean bond length": {"bar": "missed, with an error in a change of 2.7% among films, against a bar of 2% and 22% for predicting no change", "least_change_taken_as_resolved": "4%"}, "mean coordination number": {"bar": "missed, with an error in a change of 13% (15% among films), against a bar of 10% and 69% for predicting no change", "least_change_taken_as_resolved": "17%"}}, "failed": {"Tauc gap, between like materials": "an error in a change of 29%, against a bar of 9% and 24% for predicting no change"}}, "atoms_in_the_cell": {"Ge": 37, "Si": 31, "Te": 32}, "density_g_per_cm3": 4.709, "youngs_modulus_gpa": 49.499, "mean_coordination": 3.34, "mean_bond_length_angstrom": 2.508, "formation_energy_ev_per_atom": 0.11, "static_dielectric_constant": 19.832, "refractive_index": 4.336, "tauc_gap_ev": 0.615, "bulk_modulus_gpa": 33.166, "shear_modulus_gpa": 19.779, "electronic_dielectric_constant": 14.545, "hse06_gap_between_levels_at_gamma_ev": 0.829, "failures": [], "structure_from_the_learned_potential": {"cubic_cell_side_angstrom": 13.971, "positions_angstrom": {"Ge": [[8.966, 9.255, 2.537], [10.853, 1.141, 1.303], [12.619, 9.787, 5.865], [11.858, 12.19, 8.756], [8.025, 8.77, 8.908], [6.892, 7.708, 13.347], [2.472, 0.446, 1.989], [9.78, 2.176, 12.953], [11.08, 6.644, 7.942], [5.74, 11.357, 5.897], [11.61, 11.129, 0.791], [2.493, 5.902, 3.719], [6.928, 5.146, 13.933], [3.118, 10.705, 1.993], [11.276, 7.68, 5.56], [12.974, 11.883, 12.918], [5.258, 8.835, 11.763], [2.087, 4.348, 9.588], [3.851, 12.736, 2.961], [1.059, 9.508, 5.147], [12.537, 7.511, 1.106], [9.65, 9.304, 10.716], [7.69, 3.937, 5.405], [9.741, 0.465, 6.288], [9.53, 12.59, 7.962], [7.747, 0.429, 4.939], [4.213, 12.388, 10.238], [8.426, 12.431, 13.548], [4.755, 10.946, 8.243], [13.285, 7.339, 11.047], [3.776, 2.078, 5.109], [2.723, 9.609, 7.374], [6.782, 9.272, 1.273], [9.285, 8.088, 12.789], [11.514, 12.681, 11.095], [1.835, 4.884, 0.128], [12.809, 10.016, 8.332]], "Si": [[10.599, 8.929, 0.768], [9.968, 12.74, 1.411], [4.746, 9.057, 2.543], [2.857, 11.319, 13.656], [3.9, 6.936, 2.061], [3.156, 7.605, 11.924], [6.087, 12.827, 2.17], [2.061, 4.507, 7.17], [2.426, 7.214, 0.207], [6.481, 1.108, 1.591], [7.279, 12.228, 4.128], [13.149, 11.573, 2.622], [0.987, 10.07, 2.783], [9.361, 11.683, 11.395], [4.834, 11.121, 12.431], [13.858, 5.128, 10.238], [9.428, 11.489, 3.397], [0.793, 7.176, 4.784], [11.639, 11.53, 4.463], [0.054, 13.778, 2.255], [3.669, 5.44, 11.02], [5.661, 9.004, 9.37], [0.851, 10.257, 13.008], [11.637, 8.372, 9.604], [10.114, 5.851, 12.91], [6.392, 11.435, 0.265], [11.827, 13.648, 5.462], [0.652, 8.696, 0.892], [12.395, 6.242, 13.029], [1.128, 10.041, 9.156], [1.216, 8.794, 11.176]], "Te": [[13.648, 4.03, 12.682], [3.943, 3.874, 13.007], [12.59, 6.315, 3.649], [4.093, 4.945, 5.597], [8.348, 2.169, 3.027], [2.926, 13.856, 13.48], [9.018, 4.207, 11.386], [1.831, 1.846, 10.167], [3.55, 12.926, 5.487], [4.509, 1.047, 10.007], [4.33, 2.443, 2.204], [11.994, 4.267, 8.817], [4.057, 7.411, 8.28], [10.035, 3.065, 6.357], [5.827, 5.135, 9.907], [5.953, 5.555, 2.467], [8.496, 6.318, 8.106], [0.615, 6.596, 7.206], [1.57, 12.338, 10.125], [13.235, 0.429, 13.877], [5.135, 8.923, 5.016], [7.756, 12.889, 9.854], [1.218, 3.949, 2.508], [6.269, 1.871, 6.557], [8.835, 10.284, 6.85], [12.551, 1.364, 3.679], [7.287, 0.916, 13.067], [8.845, 7.561, 4.553], [1.022, 2.622, 6.002], [9.431, 5.27, 1.253], [11.146, 1.256, 10.845], [13.345, 13.904, 7.468]]}}, "structure_relaxed_by_dft": {"cubic_cell_side_angstrom": 13.915, "positions_angstrom": {"Ge": [[9.004, 9.233, 2.49], [10.842, 1.255, 1.224], [12.509, 9.687, 5.782], [11.81, 12.144, 8.677], [8.01, 8.847, 8.878], [6.861, 7.64, 13.31], [2.439, 0.472, 2.011], [9.765, 2.135, 12.793], [10.954, 6.705, 8.012], [5.803, 11.258, 5.872], [11.547, 11.12, 0.742], [2.441, 5.859, 3.722], [6.922, 5.072, 13.793], [3.096, 10.644, 1.984], [11.208, 7.546, 5.637], [12.953, 11.862, 12.839], [5.243, 8.81, 11.775], [2.093, 4.321, 9.63], [3.822, 12.683, 2.968], [0.94, 9.313, 5.032], [12.441, 7.274, 1.293], [9.613, 9.354, 10.689], [7.559, 3.87, 5.388], [9.713, 0.463, 6.213], [9.48, 12.562, 7.893], [7.682, 0.474, 4.913], [4.249, 12.325, 10.158], [8.403, 12.427, 13.492], [4.593, 10.819, 8.129], [13.239, 7.355, 10.985], [3.753, 1.954, 5.178], [2.639, 9.179, 7.205], [6.785, 9.216, 1.281], [9.209, 8.105, 12.729], [11.512, 12.686, 11.008], [1.717, 4.888, 0.073], [12.764, 9.98, 8.233]], "Si": [[10.637, 8.862, 0.701], [9.975, 12.791, 1.366], [4.722, 8.989, 2.52], [2.855, 11.315, 13.598], [3.854, 6.888, 2.031], [3.13, 7.604, 11.912], [6.039, 12.79, 2.132], [2.223, 4.502, 7.232], [2.341, 7.212, 0.212], [6.417, 1.138, 1.555], [7.258, 12.22, 4.069], [13.123, 11.556, 2.569], [0.954, 9.981, 2.694], [9.347, 11.713, 11.342], [4.826, 11.105, 12.392], [13.79, 5.166, 10.153], [9.418, 11.514, 3.323], [0.635, 6.939, 4.885], [11.606, 11.508, 4.415], [0.023, 13.796, 2.264], [3.625, 5.423, 11.102], [5.671, 9.052, 9.406], [0.862, 10.236, 12.922], [11.6, 8.42, 9.598], [10.105, 5.896, 12.733], [6.397, 11.382, 0.261], [11.826, 13.615, 5.428], [0.489, 8.642, 0.8], [12.338, 6.371, 12.977], [1.166, 9.988, 9.015], [1.229, 8.797, 11.078]], "Te": [[13.461, 4.07, 12.581], [3.881, 3.833, 13.044], [12.457, 5.642, 4.379], [4.159, 4.923, 5.51], [8.271, 2.227, 2.99], [2.926, 13.86, 13.432], [9.107, 4.185, 11.203], [1.722, 1.855, 10.305], [3.525, 12.859, 5.512], [4.393, 1.092, 9.975], [4.274, 2.462, 2.218], [12.014, 4.335, 8.6], [4.506, 7.133, 8.299], [9.967, 3.068, 6.298], [5.871, 5.234, 10.065], [5.955, 5.493, 2.402], [8.382, 6.363, 8.086], [0.9, 6.672, 7.367], [1.596, 12.302, 9.973], [13.244, 0.477, 13.786], [5.066, 8.827, 5.001], [7.75, 12.933, 9.81], [1.119, 3.966, 2.441], [6.23, 1.783, 6.683], [8.753, 10.264, 6.723], [12.501, 1.436, 3.703], [7.172, 0.924, 12.991], [8.784, 7.542, 4.555], [1.133, 2.585, 6.158], [9.435, 5.203, 1.133], [11.103, 1.29, 10.639], [13.315, 13.884, 7.445]]}}, "run_times": ["melt and quench on a learned NEP in LAMMPS, and an anneal on PET-MAD-S 1.6, 6 runs (100 atoms): 1,221 to 1,277 s each on 4 vCPUs (AMD EPYC).", "r²SCAN+rVV10 relaxation in VASP, 6 runs (100 atoms): 462 to 1,424 s each on 16 vCPUs (AMD EPYC, Intel Xeon).", "r²SCAN response to a field in VASP, 4 runs (100 atoms): 1,829 to 3,681 s each on 16 vCPUs (AMD EPYC).", "r²SCAN+rVV10 force constants in VASP, 3 runs (100 atoms): 563 to 1,278 s each on 16 vCPUs (AMD EPYC).", "r²SCAN+rVV10 elastic constants in VASP, 6 runs (100 atoms): 828 to 1,307 s each on 16 vCPUs (AMD EPYC).", "HSE06 levels in VASP, 4 runs (100 atoms): 102 to 138 s each on 16 vCPUs (AMD EPYC, Intel Xeon).", "r²SCAN optical spectrum in VASP, 4 runs (100 atoms): 362 to 470 s each on 16 vCPUs (AMD EPYC, Intel Xeon).", "r²SCAN+rVV10 force constants in VASP, with no result: 352 s on 16 vCPUs (AMD EPYC)."]}